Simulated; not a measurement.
{"fragment": "Ru(CO)", "formula": "RuCO", "face": "Ru(10-11)", "about": "Part of a network of reactions for the thermal atomic layer deposition of Ru on itself. The slab was cut from the crystal at rev-vdW-DF2's lattice (a = 2.711, c = 4.276 Å), and is 6.5 Å thick, with its lowest 50% of atoms held. In rev-vdW-DF2 its surface energy is 10% above that of the lowest face that was tried, (0001). In rev-vdW-DF2's tests of this slab with Cl, CO and an adatom, a finer k-mesh than the energies' moved an energy of adsorption by up to 0.02 eV (1.0%), a wider cell (where the site was the same) by 0.008 eV (0.4%), and more held layers by 0.09 eV (4.8%), where the percentages are of those energies' mean size.", "method": "Plane-wave PAW DFT. rev-vdW-DF2 made the structures and vibrations, from starts that learned potentials proposed, and r²SCAN+rVV10, optB88-vdW and RPBE are single points on those structures. optB88-vdW is close kin to rev-vdW-DF2, so their agreement shows little, and RPBE has no dispersion, so it binds large fragments too weakly. A star marks what is adsorbed. Each fragment is alone in its cell on a clean face, where a film that grows is crowded and rough. Energies are electronic, with no zero-point energy unless they say so. The slab is Ru56, with its lowest 28 atoms held, in a cell of 0.93 nm² by 25 Å, with a dipole correction. Its k-mesh is 2×2 shifted for structures and 3×3 for energies, which are extrapolated from a Gaussian smearing of 0.2 eV. Each energy had a search for lower electronic states. rev-vdW-DF2's also tested for a magnet, and the other methods have spin only where it found one. Free molecules and solids were relaxed in rev-vdW-DF2 too, in cells and meshes of their own, and each method has one cutoff for them and the slab. Atoms count as bonded within 1.22 times the sum of their covalent radii plus 0.1 Å, and hollows of different stacking aren't told apart. Wavenumbers are with the slab held still, so by the reduced mass the stretch of a bond to one of its atoms is too low, by up to about half where that atom is much the lighter.", "search": "The learned potential PET-MAD relaxed 112 starts, which were made by docking it at random sites. It then tried 64 changes to the lowest. Another learned potential relaxed 144 more starts. DFT relaxed 5 of the proposed structures.", "known_errors": ["Against 9 binding energies of H, O and small molecules on Ru, Rh and Ir, derived from measurements, the mean absolute error was 0.33 eV (29% of the mean size) in rev-vdW-DF2, 0.49 (43%) in r²SCAN+rVV10, 0.33 (29%) in optB88-vdW and 0.29 (25%) in RPBE. In rev-vdW-DF2, all of them were too strong. RPBE's error is mostly that of NH₃ and two alkanes, which it binds too weakly or not at all. In rev-vdW-DF2, 7 differences between them of over 0.2 eV (0.61 on average) were 25% off, and 100% had the right sign. So rev-vdW-DF2 missed our pass mark (0.2 eV and 25%, with differences under 50% off and 85% right in sign). Trends between faces are barely tested. No measured case had a halogen, a precursor or a large ligand, or was on Mo or a compound.", "In all 26 whole reactions that were checked against tabulated enthalpies (of metal halides, carbonyls and RuO₄), all four methods put the way from the gaseous precursor to the film too far uphill, by a mean 1.6 to 1.9 eV a molecule (47% to 57% of the mean size). Their spread doesn't show this error, and how it's shared among the steps is unknown.", "A random 75 early fragments were searched again, about three times as hard and from another seed. In rev-vdW-DF2 that found a state over 0.1 eV lower (3% of a mean formation energy) in 6 of them, by at most 0.8 eV. The larger ones among them had had about 50 to 65 starts on PET-MAD, where later ones have 112."], "first_starts_that_became_something_else_on_PET-MAD": {"Ru* + CO*": 8}, "formation_energy_eV": {"reaction": "Ru(solid) + CH4(g) + H2O(g) → Ru(CO)* + 3 H2(g)", "rev-vdW-DF2": 1.46, "r²SCAN+rVV10": 1.58, "optB88-vdW": 1.41, "RPBE": 1.87, "range": "0.46 eV, 29% of their mean size (0.17 eV without RPBE)", "signs": "agree"}, "in_rev-vdW-DF2": {"bonded": "Ru to 4 Ru; C to 3 Ru", "bonds_to_the_slab_Å": {"Ru1–Ru(s)": [2.49, 2.49, 2.56, 2.56], "C2–Ru(s)": [1.98, 2.37, 2.46]}, "own_bonds_Å": {"Ru1–C2": 2.11, "Ru1–O3": 2.21, "C2–O3": 1.24}, "bader_charge_e": -0.4, "bader_charges_e": {"Ru1": 0.2, "C2": 0.46, "O3": -1.06}, "work_function_eV": {"clean": 5.2, "with_it": 5.22}, "d_band_centre_of_the_bonded_atoms_when_clean_eV": -1.38, "largest_move_of_a_slab_atom_Å": 0.1, "wavenumbers_cm-1": "55 105 135 185 262 302 324 397 1482", "poses_and_their_eV_above_it_on_the_structures_mesh": [["Ru to 4 Ru; C to 3 Ru", 0.0], ["Ru to 4 Ru; C to 3 Ru", 0.06], ["Ru to 4 Ru", 0.32]], "structure_Å": "Ru1 0.00 0.00 1.53; C2 2.11 0.08 1.52; O3 1.86 0.09 2.73; Ru(s) 1.22 -1.39 -0.24; Ru(s) 1.22 1.39 -0.24; Ru(s) -1.41 -1.43 0.07; Ru(s) -1.41 1.43 0.06; Ru(s) 3.48 0.00 0.09"}, "run_times": ["a search for a fragment's poses with the learned potential PET-MAD (59 atoms): 361 s on 16 vCPUs (AMD EPYC).", "relaxations with a learned potential, and not DFT (59 atoms): 24 s on one shared H100.", "rev-vdW-DF2 relaxation of a slab, 6 runs (56 to 59 atoms): 27 to 243 s each on 16 vCPUs (AMD EPYC, Intel Xeon).", "rev-vdW-DF2 single point on a slab, with a search for lower electronic states, 3 runs (56 to 59 atoms): 19 to 556 s each on 16 vCPUs (AMD EPYC, Intel Xeon).", "r²SCAN+rVV10 single point on a slab, with a search for lower electronic states, 2 runs (56 to 59 atoms): 107 to 561 s each on 16 vCPUs (AMD EPYC, Intel Xeon).", "optB88-vdW single point on a slab, with a search for lower electronic states, 2 runs (56 to 59 atoms): 68 to 121 s each on 16 vCPUs (Intel Xeon).", "RPBE single point on a slab, with a search for lower electronic states, 2 runs (56 to 59 atoms): 29 to 43 s each on 16 vCPUs (AMD EPYC, Intel Xeon).", "rev-vdW-DF2 force constants of an adsorbate by finite differences in the DFT code (59 atoms): 695 s on 16 vCPUs (Intel Xeon)."]}